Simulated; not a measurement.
{"formula": "InOF", "space_group": "P4_12_12", "property": "spin–orbit splittings at the band edges", "method": {"name": "r²SCAN with spin–orbit coupling", "program": "dft", "known_error": "In our tests on 11 semiconductors with no atom heavier than tellurium, r²SCAN's split-off energies were typically 5% under the measured ones (in Carrier and Wei, arXiv:cond-mat/0403409), while its gaps are usually too narrow, and its spin splittings have had only one test against measurement (Sakano et al., arXiv:1205.3005)."}, "notes": ["The bands, and so the gap, were made self-consistent with spin–orbit coupling, with no atom moved.", "The remaining notes are on the crystal's structure and ground state.", "The gap of an oxide of Zn, Cd, In or tetravalent Sn in r²SCAN is often half the real one."], "caution": "The crystal's structure or ground state is in some doubt; see the notes after the results.", "values": {"r²SCAN_gap_without_the_coupling_eV": 2.04, "r²SCAN_gap_with_the_coupling_eV": 2.04, "valence_top_at": "Γ", "conduction_bottom_at": "Γ", "valence_spin_splitting_meV": 0, "valence_spin_splitting_coefficient_α_eV_Å": "under 0.05", "conduction_spin_splitting_meV": 0, "conduction_spin_splitting_coefficient_α_eV_Å": "under 0.05"}, "structure": {"cell": {"a": 4.989, "c": 6.591}, "sites": [["In", "4a", 0.0321, 0.0321, 0], ["O", "4a", 0.3275, 0.3275, 0], ["F", "4a", 0.7112, 0.7112, 0]], "relaxed_in": "r²SCAN", "starting_structure": "a calculated one from the Open Quantum Materials Database"}, "ground_state": {"method": "r²SCAN", "program": "dft", "energy_above_hull_meV_per_atom": 54, "magnetic_order": "none"}, "notes_on_the_results": {"notes": ["Without the coupling, neither edge is a threefold level that lies clear of the other bands, so no split-off energy is given.", "Spins at the valence edge: the band's two branches lie within 1 meV of each other. Near Γ they have no splitting that is linear in k, or one with a coefficient under 0.05 eV Å. The fit gives about 0.007, which is too small to be resolved here.", "Spins at the conduction edge: the band's two branches lie within 1 meV of each other. Near Γ they have no splitting that is linear in k, or one with a coefficient under 0.05 eV Å. The fit gives about 0.005, which is too small to be resolved here.", "The remaining notes are on the crystal's structure and ground state.", "The crystal lies 54 meV per atom above another structure of this formula, one from the Materials Project in space group Fddd."]}, "run_times": {"this_property": ["r²SCAN+SOC single point with band energies (12 atoms, 64 k-points, with a search for the band edges over many further k-points): 21 s on 16 vCPUs (AMD EPYC)."]}}